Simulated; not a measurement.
{"formula": "YZr3C2S2", "space_group": "P3m1", "property": "orbital make-up of the electronic states", "method": {"name": "r²SCAN, with Löwdin's projections of the states", "program": "our DFT code", "known_error": "In our tests on 61 crystals, our DFT code and VASP agreed within 0.05 eV on a centre and 1 point on a share nine times in ten, but another choice of orbitals often changes a share by 10 to 60% of itself, and typically moves a centre by 0.1 eV, or by 0.3 for an early metal's d and 0.7 for a metal's p."}, "notes": ["Our DFT code projects the states on free atoms' orbitals, made orthogonal by Löwdin's method, and our own script averages over energy, so counts and shares are approximate.", "A shell's centre is the mean energy of the middle 80% of its filled states, over all its element's atoms, and its marks are the means around their 10% and 90% points. Its count includes its share of the bonds, so a formally empty shell has one too.", "Energies are from the Fermi level, and states are counted down to −17 eV. A shell may have gaps between its marks, so its centre is a mean and needn't be a level. Weight in a distant band can pull a mark far out, and the centre too.", "Densities of states are of both spins, and are converged to about 5%, except beside narrow peaks and in dips. Those at the Fermi level are averaged over about 0.1 eV, so beside a steep edge they take in its tail.", "The rest of the states lies in shells that aren't named, such as most elements' outer s, or in no orbital, as between the atoms. Most metals' empty p shells aren't projected on, so their neighbours' counts and shares take in part of that weight.", "The d shell of Y is wide enough to take in part of the neighbours' states, so its weight in the filled states and at the Fermi level can be too high."], "values": {"filled_shells": {"Y 4d": {"electrons_per_atom": 2.0, "centre_eV": null, "lower_mark_eV": null, "upper_mark_eV": -0.4}, "Zr 4d": {"electrons_per_atom": 2.9, "centre_eV": -3.44, "lower_mark_eV": null, "upper_mark_eV": -0.5}, "C 2p": {"electrons_per_atom": 3.3, "centre_eV": -2.97, "lower_mark_eV": -4.3, "upper_mark_eV": -2.1}, "S 3p": {"electrons_per_atom": 4.7, "centre_eV": -4.74, "lower_mark_eV": -6.1, "upper_mark_eV": -2.8}}, "states_at_the_fermi_level_per_eV_per_atom": 0.37, "mean_states_per_eV_per_atom_in_ranges_from_the_fermi_level": {"−1.5 to 0 eV": 0.23, "−0.3 to 0 eV": 0.34, "0 to 0.3 eV": 0.3, "0 to 1.5 eV": 0.3}, "shares_at_the_fermi_level_percent": {"Zr 4d": 68, "Y 4d": 20, "C 2p": 5, "S 3p": 3, "the rest": 5}, "states_at_the_fermi_level_per_eV_per_atom_of_its_element": {"Y 4d": 0.59, "Zr 4d": 0.66, "C 2p": 0.066, "S 3p": 0.051}}, "structure": {"cell": {"a": 3.48, "c": 12.427}, "sites": [["Y", "1a", 0, 0, 0], ["Zr", "1a", 0, 0, 0.3026], ["Zr", "1b", "1/3", "2/3", 0.498], ["Zr", "1b", "1/3", "2/3", 0.791], ["C", "1c", "2/3", "1/3", 0.4007], ["C", "1c", "2/3", "1/3", 0.884], ["S", "1a", 0, 0, 0.6438], ["S", "1b", "1/3", "2/3", 0.1598]], "relaxed_in": "r²SCAN", "starting_structure": "a calculated one from the Open Quantum Materials Database"}, "ground_state": {"method": "r²SCAN", "program": "our DFT code", "energy_above_hull_meV_per_atom": 82, "magnetic_order": "none"}, "notes_on_the_results": {"notes": ["Part of Y 4d lies far down, among the s bands, which pull its lower mark down to −10.2 eV, and can pull its centre too, which comes out at −3.34 eV, so neither is given as a value.", "Part of Zr 4d lies far down, among the s bands, which pull its lower mark down to −9.1 eV, so that isn't given as a value.", "Within 1.5 eV of the Fermi level the density of states, per eV and atom and averaged over about 0.1 eV, is highest (0.44) at +1.30 eV. Within 1.5 eV of the Fermi level it is lowest (0.11) at −1.40 eV."]}, "run_times": {"this_property": ["Our DFT code, r²SCAN single point with density of states (8 atoms, 432 k-points, 2,904-point k-mesh for the density of states): 14 s on 16 vCPUs (AMD EPYC)."]}}